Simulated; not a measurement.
{"formula": "Yb2Ti2O5Se2", "space_group": "C2/m", "property": "magnetic ground state among collinear orders", "method": {"name": "r²SCAN", "program": "dft", "known_error": "On compounds of Ce, Yb and the actinides in our tests, it told rightly whether a magnet has a net moment or is an antiferromagnet in 29 of 41, and gave moments to 30 of 43 that have no magnetic order. Its competing phases and elements may have used any of our builds. Put on one zero, their energies agreed within 0.13 meV per atom in nine of ten, but about one magnetic run in fifty ended in another state."}, "notes": ["The moments are spins alone, and a site's is that within a sphere whose radius is about 0.4 of its atom's shortest bond.", "The values with spin–orbit coupling rest on a further run, with no atom moved and the spins started along c. All the others leave it out.", "r²SCAN binds trivalent Yb too weakly, by about 0.6 eV for each Yb atom beyond its usual error, and divalent YbCl₂ by 0.4, in our tests against measurement. It also puts Yb's filled 4f levels too high, which narrows the gap of a compound of divalent Yb or closes it.", "r²SCAN can give a metal moments that are too large, or that the real one lacks, and can choose the wrong order."], "caution": "Some of these results are doubtful; see the notes after them.", "values": {"magnetic_order": "antiferromagnetic", "kind_of_order_is_decided_in_this_method": false, "net_moment_μB_per_formula_unit": 0.0, "site_moments_μB": {"Yb": [0.69, -0.69]}, "with_spin_orbit": {"sizes_of_spin_moments_μB": {"Yb": 0.6}}, "without_it_on_the_same_k_points": {"sizes_of_spin_moments_μB": {"Yb": 0.69}}, "list_of_orders": [{"order": "the ground state's order (spins opposed in all of the Yb–Yb pairs at 3.77 Å, all at 5.12 Å, none at 5.15 Å, none at 5.34 Å and none at 7.51 Å)", "energy_meV_per_magnetic_atom": -1.2}, {"order": "spins opposed in all of the Yb–Yb pairs at 3.77 Å, all at 5.12 Å, none at 5.15 Å, none at 5.34 Å and all at 7.51 Å", "energy_meV_per_magnetic_atom": -1.1}, {"order": "spins opposed in none of the Yb–Yb pairs at 3.77 Å, none at 5.12 Å, none at 5.15 Å, none at 5.34 Å and all at 7.51 Å", "energy_meV_per_magnetic_atom": -0.2}, {"order": "parallel spins", "energy_meV_per_magnetic_atom": 0}]}, "structure": {"cell": {"a": 5.335, "b": 5.336, "c": 12.221, "beta": 102.33}, "sites": [["Yb", "4i", 0.3469, 0, 0.6851], ["Ti", "4i", 0.0735, 0, 0.1506], ["O", "2a", 0, 0, 0], ["O", "8j", 0.1554, 0.2504, 0.809], ["Se", "4i", 0.2022, 0, 0.4097]], "relaxed_in": "r²SCAN", "starting_structure": "a calculated one from the Alexandria database"}, "ground_state": {"method": "r²SCAN", "program": "dft", "energy_above_hull_meV_per_atom": 30}, "notes_on_the_results": {"notes": ["By their coarse meshes of k-points, the list's energies can be several meV off.", "The crystal's relaxation moved far from the starting structure.", "The crystal's structure is within 0.1 Å of space group I4/mmm.", "The magnetic order is undecided, since the lowest states are too close to rank with confidence. One of them has a net moment of 1.8 μB per formula unit, and the values are for another. Spins are opposed in all of the Yb–Yb pairs at 3.77 Å and in all at 5.13 Å.", "This is the lowest state found from 18 collinear starts. The list's distances and energies, per Yb, are from rougher runs with fewer k-points, on the structure relaxed from parallel spins. With the two compared states relaxed and with the full k-points, this state lies 2.5 meV per Yb below parallel spins. The list leaves out further states, from +0.3 up.", "With an open 4f shell on Yb, the crystal may really have a gap: in our tests r²SCAN left none in NaYbS₂, to which HSE06 gave 2.2 eV.", "Spin–orbit coupling takes the ground state's density of states at the Fermi level from 0.65 to 0.86 per eV per atom. So large a change may come from a sharp peak, and is then unreliable."]}}